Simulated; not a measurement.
{"formula": "Ca2Mn(PO4)2·2H2O", "space_group": "P-1", "property": "band gap", "method": {"name": "HSE06, without phonons or spin–orbit coupling", "program": "dft", "known_error": "We have no test on such salts of divalent manganese, and in our tests on ten ionic halides without moments, to which it gave 4 to 6 eV, HSE06 was 1.1 to 2.6 eV narrower than the measured band gap."}, "notes": ["Whether the gap is direct is judged in the zone of the magnetic cell, which is twice as large as the crystal's primitive cell and folds its bands.", "Excitations within a partly filled d shell can absorb light far below this gap.", "The remaining notes are on the crystal's structure and ground state.", "r²SCAN+U can choose the wrong magnetic order, or give one to a crystal that really has none."], "structure": {"cell": {"a": 5.506, "b": 5.793, "c": 6.558, "alpha": 90.2, "beta": 102.48, "gamma": 108.78}, "sites": [["Ca", "2i", 0.3354, 0.602, 0.2327], ["Mn", "1a", 0, 0, 0], ["H", "2i", 0.0801, 0.282, 0.6569], ["H", "2i", 0.1901, 0.929, 0.4361], ["P", "2i", 0.3514, 0.7529, 0.7672], ["O", "2i", 0.0684, 0.8426, 0.302], ["O", "2i", 0.1207, 0.6922, 0.8814], ["O", "2i", 0.3033, 0.5434, 0.5997], ["O", "2i", 0.3851, 0.9967, 0.6721], ["O", "2i", 0.3974, 0.2472, 0.0686]], "relaxed_in": "r²SCAN+U (U = 1.7 eV on Mn)", "starting_structure": "a calculated one from the Materials Project"}, "values": {"band_gap_eV": 5.81, "gap_type": "indirect, but nearly direct", "least_direct_gap_eV": 5.84, "sizes_of_the_largest_moments_within_atomic_spheres_μB": {"Mn": 4.28}}, "ground_state": {"method": "r²SCAN+U", "program": "dft", "energy_above_hull_meV_per_atom": 0, "band_gap_eV": 4.74, "magnetic_order": "antiferromagnetic"}, "run_times": {"this_property": ["HSE06 single point with band energies (38 atoms, 18 k-points, bands at 7 k-points, spin-polarised): 81 s on 16 vCPUs (AMD EPYC)."]}}